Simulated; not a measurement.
{"formula": "SrBi2Ta2O9", "space_group": "Cmc2_1", "property": "Raman spectrum", "method": {"name": "harmonic modes at Γ, from force constants by displacements in r²SCAN+rVV10, and Born charges and Raman tensors by perturbation theory in r²SCAN, with Placzek's formula for a powder's areas at 532 nm and 300 K, off resonance", "program": "The DFT code, with our own scripts for the modes, their symmetries and their areas", "known_error": "In our tests on 40 insulators, half of 110 measured Raman lines were met within 1.4%, and nine in ten within 7%; the line of largest area was the one that is measured strongest in 8 of 10 crystals (whose spectra we took from memory), and no efficiency was set against a measured one."}, "notes": ["Strongest means of largest area. Widths aren't calculated, and a narrow line may stand taller.", "Only a few kinds of bond are examined in naming a mode's motion, so it may also stretch others.", "Polar modes are given at their transverse frequencies, with only the Raman area that is scattered within about 15 cm⁻¹ of those. Their longitudinal and oblique waves scatter at other frequencies, and are left out of the lines, the total and the shares.", "The vibrations are calculated without spin–orbit coupling, which can shift them with such heavy atoms.", "Stability away from Γ wasn't calculated.", "The remaining notes are on the crystal's structure and ground state.", "A crystal with this formula and space group has been made, but this one began from another, predicted structure, and needn't have the same arrangement of atoms.", "Without spin–orbit coupling, a wide gap in r²SCAN+rVV10 of an oxide of Bi is typically within about 10% of the measured edge of absorption.", "With spin–orbit coupling a gap in r²SCAN+rVV10 is usually too narrow, so it needn't be nearer the real one than the gap without."], "caution": "Some of these results are doubtful; see the notes after them.", "values": {"lines_allowed_by_symmetry": 81, "strongest_line_cm-1": 324, "strongest_line_percent_of_area": 14, "strongest_line_efficiency_1e-9_per_cm_per_sr": 260, "total_efficiency_1e-9_per_cm_per_sr": 1800, "lines": [{"frequency_cm-1": 5, "symmetry": "B2", "area_percent_of_strongest": null, "kinetic_energy_and_motion": "Bi 52%, Ta 27%"}, {"frequency_cm-1": 16, "symmetry": "B1", "area_percent_of_strongest": null, "kinetic_energy_and_motion": "Bi 89%"}, {"frequency_cm-1": 22, "symmetry": "A1", "area_percent_of_strongest": null, "kinetic_energy_and_motion": "Bi 52%, Ta 30%"}, {"frequency_cm-1": 31, "symmetry": "A2", "area_percent_of_strongest": null, "kinetic_energy_and_motion": "Bi 91%"}, {"frequency_cm-1": 66, "symmetry": "A2", "area_percent_of_strongest": 32, "kinetic_energy_and_motion": "Bi 67%, Ta 29%"}, {"frequency_cm-1": 71, "symmetry": "B1", "area_percent_of_strongest": 16, "kinetic_energy_and_motion": "Ta 83%, O 16%"}, {"frequency_cm-1": 71, "symmetry": "A2", "area_percent_of_strongest": 20, "kinetic_energy_and_motion": "Ta 92%"}, {"frequency_cm-1": 76, "symmetry": "A1", "area_percent_of_strongest": 61, "kinetic_energy_and_motion": "O 47%, Bi 42%"}, {"frequency_cm-1": 77, "symmetry": "A1", "area_percent_of_strongest": 60, "kinetic_energy_and_motion": "O 58%, Bi 32%"}, {"frequency_cm-1": 79, "symmetry": "B2", "area_percent_of_strongest": 1, "kinetic_energy_and_motion": "Bi 74%, O 18%"}, {"frequency_cm-1": 86, "symmetry": "B1", "area_percent_of_strongest": 2, "kinetic_energy_and_motion": "O 66%, Bi 24%"}, {"frequency_cm-1": 91, "symmetry": "B2", "area_percent_of_strongest": 10, "kinetic_energy_and_motion": "O 75%, Bi 19%"}, {"frequency_cm-1": 93, "symmetry": "B1", "area_percent_of_strongest": 16, "kinetic_energy_and_motion": "O 59%, Bi 21%, Ta 17%"}, {"frequency_cm-1": 98, "symmetry": "A1", "area_percent_of_strongest": 22, "kinetic_energy_and_motion": "Bi 72%, O 23%"}, {"frequency_cm-1": 112, "symmetry": "B1", "area_percent_of_strongest": "<1", "kinetic_energy_and_motion": "Bi 72%, O 24%"}, {"frequency_cm-1": 114, "symmetry": "A2", "area_percent_of_strongest": "<1", "kinetic_energy_and_motion": "Bi 65%, O 29%"}, {"frequency_cm-1": 118, "symmetry": "A1", "area_percent_of_strongest": 19, "kinetic_energy_and_motion": "O 67%, Ta 31%"}, {"frequency_cm-1": 129, "symmetry": "A2", "area_percent_of_strongest": 6, "kinetic_energy_and_motion": "Sr 51%, Ta 21%, O 17%"}, {"frequency_cm-1": 134, "symmetry": "B2", "area_percent_of_strongest": 14, "kinetic_energy_and_motion": "Bi 50%, Sr 20%, O 16%"}, {"frequency_cm-1": 135, "symmetry": "A2", "area_percent_of_strongest": 2, "kinetic_energy_and_motion": "Sr 32%, Ta 25%, O 22%"}, {"frequency_cm-1": 138, "symmetry": "B2", "area_percent_of_strongest": 4, "kinetic_energy_and_motion": "Sr 63%, Ta 23%"}, {"frequency_cm-1": 139, "symmetry": "A1", "area_percent_of_strongest": 2, "kinetic_energy_and_motion": "Sr 47%, Ta 29%, O 24%"}, {"frequency_cm-1": 141, "symmetry": "B2", "area_percent_of_strongest": 10, "kinetic_energy_and_motion": "Sr 41%, Bi 26%, O 20%"}, {"frequency_cm-1": 147, "symmetry": "A2", "area_percent_of_strongest": 13, "kinetic_energy_and_motion": "O 67%"}, {"frequency_cm-1": 151, "symmetry": "A1", "area_percent_of_strongest": 1, "kinetic_energy_and_motion": "Sr 76%, Ta 18%"}, {"frequency_cm-1": 157, "symmetry": "B1", "area_percent_of_strongest": "<1", "kinetic_energy_and_motion": "Sr 62%, O 26%"}, {"frequency_cm-1": 161, "symmetry": "A1", "area_percent_of_strongest": 2, "kinetic_energy_and_motion": "O 84%"}, {"frequency_cm-1": 170, "symmetry": "B2", "area_percent_of_strongest": 5, "kinetic_energy_and_motion": "O 42%, Sr 30%, Ta 27%"}, {"frequency_cm-1": 178, "symmetry": "B1", "area_percent_of_strongest": 12, "kinetic_energy_and_motion": "O 91%"}, {"frequency_cm-1": 183, "symmetry": "A1", "area_percent_of_strongest": 28, "kinetic_energy_and_motion": "O 49%, Ta 33%"}, {"frequency_cm-1": 188, "symmetry": "B1", "area_percent_of_strongest": 4, "kinetic_energy_and_motion": "O 60%, Ta 21%"}, {"frequency_cm-1": 190, "symmetry": "B2", "area_percent_of_strongest": 4, "kinetic_energy_and_motion": "O 70%, Ta 20%"}, {"frequency_cm-1": 211, "symmetry": "B2", "area_percent_of_strongest": 2, "kinetic_energy_and_motion": "O 64%, Ta 28%"}, {"frequency_cm-1": 217, "symmetry": "A2", "area_percent_of_strongest": 2, "kinetic_energy_and_motion": "O 85%"}, {"frequency_cm-1": 220, "symmetry": "A1", "area_percent_of_strongest": 6, "kinetic_energy_and_motion": "O 86%"}, {"frequency_cm-1": 223, "symmetry": "B1", "area_percent_of_strongest": 1, "kinetic_energy_and_motion": "O 93%"}, {"frequency_cm-1": 228, "symmetry": "A2", "area_percent_of_strongest": 4, "kinetic_energy_and_motion": "O 84%"}, {"frequency_cm-1": 235, "symmetry": "A1", "area_percent_of_strongest": 28, "kinetic_energy_and_motion": "O 75%"}, {"frequency_cm-1": 240, "symmetry": "B2", "area_percent_of_strongest": "<1", "kinetic_energy_and_motion": "O 73%, Ta 21%"}, {"frequency_cm-1": 249, "symmetry": "B1", "area_percent_of_strongest": 4, "kinetic_energy_and_motion": "Ta 54%, O 36%"}, {"frequency_cm-1": 255, "symmetry": "A2", "area_percent_of_strongest": "<1", "kinetic_energy_and_motion": "O 79%, Ta 20%"}, {"frequency_cm-1": 260, "symmetry": "A1", "area_percent_of_strongest": 57, "kinetic_energy_and_motion": "Ta 44%, O 34%"}, {"frequency_cm-1": 267, "symmetry": "A2", "area_percent_of_strongest": "<1", "kinetic_energy_and_motion": "O 60%, Ta 28%"}, {"frequency_cm-1": 278, "symmetry": "B2", "area_percent_of_strongest": 4, "kinetic_energy_and_motion": "O 52%, Ta 35%"}, {"frequency_cm-1": 292, "symmetry": "B1", "area_percent_of_strongest": 2, "kinetic_energy_and_motion": "O 72%"}, {"frequency_cm-1": 299, "symmetry": "A2", "area_percent_of_strongest": "<1", "kinetic_energy_and_motion": "O 53%, Ta 45%"}, {"frequency_cm-1": 300, "symmetry": "A1", "area_percent_of_strongest": 2, "kinetic_energy_and_motion": "O 98%"}, {"frequency_cm-1": 309, "symmetry": "B2", "area_percent_of_strongest": 4, "kinetic_energy_and_motion": "O 79%, Ta 20%"}, {"frequency_cm-1": 317, "symmetry": "B1", "area_percent_of_strongest": 4, "kinetic_energy_and_motion": "O 59%, Ta 34%"}, {"frequency_cm-1": 323, "symmetry": "B2", "area_percent_of_strongest": 20, "kinetic_energy_and_motion": "O 75%, Ta 19%"}, {"frequency_cm-1": 324, "symmetry": "A1", "area_percent_of_strongest": 100, "kinetic_energy_and_motion": "O 70%, Ta 21%"}, {"frequency_cm-1": 350, "symmetry": "B2", "area_percent_of_strongest": 1, "kinetic_energy_and_motion": "O 98%"}, {"frequency_cm-1": 359, "symmetry": "B1", "area_percent_of_strongest": 1, "kinetic_energy_and_motion": "O 96%"}, {"frequency_cm-1": 363, "symmetry": "A1", "area_percent_of_strongest": 16, "kinetic_energy_and_motion": "O 83%"}, {"frequency_cm-1": 368, "symmetry": "A2", "area_percent_of_strongest": "<1", "kinetic_energy_and_motion": "O 99%"}, {"frequency_cm-1": 379, "symmetry": "B2", "area_percent_of_strongest": "<1", "kinetic_energy_and_motion": "O 93%"}, {"frequency_cm-1": 388, "symmetry": "A2", "area_percent_of_strongest": 6, "kinetic_energy_and_motion": "O 94%"}, {"frequency_cm-1": 434, "symmetry": "A1", "area_percent_of_strongest": 2, "kinetic_energy_and_motion": "O 87%"}, {"frequency_cm-1": 435, "symmetry": "B1", "area_percent_of_strongest": 1, "kinetic_energy_and_motion": "O 86%"}, {"frequency_cm-1": 446, "symmetry": "A2", "area_percent_of_strongest": "<1", "kinetic_energy_and_motion": "O 100%"}, {"frequency_cm-1": 446, "symmetry": "B2", "area_percent_of_strongest": 1, "kinetic_energy_and_motion": "O 96%"}, {"frequency_cm-1": 465, "symmetry": "B2", "area_percent_of_strongest": "<1", "kinetic_energy_and_motion": "O 100%"}, {"frequency_cm-1": 476, "symmetry": "A1", "area_percent_of_strongest": "<1", "kinetic_energy_and_motion": "O 94%"}, {"frequency_cm-1": 482, "symmetry": "A2", "area_percent_of_strongest": "<1", "kinetic_energy_and_motion": "O 99%; stretches Ta–O"}, {"frequency_cm-1": 502, "symmetry": "B1", "area_percent_of_strongest": 1, "kinetic_energy_and_motion": "O 95%"}, {"frequency_cm-1": 504, "symmetry": "A1", "area_percent_of_strongest": "<1", "kinetic_energy_and_motion": "O 95%"}, {"frequency_cm-1": 560, "symmetry": "B2", "area_percent_of_strongest": 2, "kinetic_energy_and_motion": "O 96%"}, {"frequency_cm-1": 567, "symmetry": "A2", "area_percent_of_strongest": "<1", "kinetic_energy_and_motion": "O 96%"}, {"frequency_cm-1": 569, "symmetry": "B1", "area_percent_of_strongest": 12, "kinetic_energy_and_motion": "O 100%; stretches Ta–O"}, {"frequency_cm-1": 585, "symmetry": "A2", "area_percent_of_strongest": 12, "kinetic_energy_and_motion": "O 99%; stretches Ta–O"}, {"frequency_cm-1": 588, "symmetry": "A1", "area_percent_of_strongest": "<1", "kinetic_energy_and_motion": "O 100%; stretches Ta–O"}, {"frequency_cm-1": 605, "symmetry": "B2", "area_percent_of_strongest": "<1", "kinetic_energy_and_motion": "O 100%; stretches Ta–O"}, {"frequency_cm-1": 605, "symmetry": "B1", "area_percent_of_strongest": "<1", "kinetic_energy_and_motion": "O 98%; stretches Ta–O"}, {"frequency_cm-1": 634, "symmetry": "B1", "area_percent_of_strongest": "<1", "kinetic_energy_and_motion": "O 100%; stretches Ta–O"}, {"frequency_cm-1": 644, "symmetry": "A1", "area_percent_of_strongest": "<1", "kinetic_energy_and_motion": "O 100%; stretches Ta–O"}, {"frequency_cm-1": 720, "symmetry": "A2", "area_percent_of_strongest": "<1", "kinetic_energy_and_motion": "O 97%; stretches Ta–O"}, {"frequency_cm-1": 723, "symmetry": "B2", "area_percent_of_strongest": "<1", "kinetic_energy_and_motion": "O 97%; stretches Ta–O"}, {"frequency_cm-1": 834, "symmetry": "B1", "area_percent_of_strongest": "<1", "kinetic_energy_and_motion": "O 99%; stretches Ta–O"}, {"frequency_cm-1": 910, "symmetry": "A1", "area_percent_of_strongest": 36, "kinetic_energy_and_motion": "O 96%; stretches Ta–O"}, {"frequency_cm-1": 950, "symmetry": "B2", "area_percent_of_strongest": "<1", "kinetic_energy_and_motion": "O 100%; stretches Ta–O"}, {"frequency_cm-1": 952, "symmetry": "A2", "area_percent_of_strongest": "<1", "kinetic_energy_and_motion": "O 100%; stretches Ta–O"}], "optical_modes_by_where_symmetry_allows_them": {"Raman": "20A2", "Raman and infrared": "21A1 + 19B1 + 21B2"}, "mean_electronic_permittivity": 4.52}, "measured": ["Measured: electronic permittivity 5.3."], "structure": {"cell": {"a": 30, "b": 5.529, "c": 5.512}, "sites": [["Sr", "4a", 0, 0.2452, 0], ["Bi", "8b", 0.1978, 0.2712, 0.564], ["Ta", "8b", 0.0691, 0.2536, 0.5001], ["O", "4a", 0, 0.2089, 0.5018], ["O", "8b", 0.0556, 0.5009, 0.7503], ["O", "8b", 0.0685, -0.0011, 0.2522], ["O", "8b", 0.131, 0.324, 0.5017], ["O", "8b", 0.2154, 0.39, 0.2151]], "relaxed_in": "r²SCAN+rVV10", "starting_structure": "a calculated one from the Materials Project"}, "ground_state": {"method": "r²SCAN+rVV10", "program": "dft", "energy_above_hull_meV_per_atom": 120, "magnetic_order": "none"}, "notes_on_the_results": {"notes": ["Its lines under 50 cm⁻¹ aren't counted among the strongest, in the shares or in the efficiencies. They lie close to the laser's own line, and their areas go nearly as the inverse square of an unsure frequency. As calculated, and in percent of the strongest line above 50 cm⁻¹, those areas are 9 at 5, 103 at 16, 6 at 22 and 72 at 31 cm⁻¹.", "In the vibration at 324 cm⁻¹, with the largest move of an atom taken as 0.1 Å, the first-order changes of length include −0.01 to +0.02 Å for Ta–O (1.90 to 2.09 Å long), −0.06 to −0.02 Å for Bi–O (2.05 to 2.12 Å long, and changing most at 2.12) and −0.03 to +0.04 Å for Sr–O (2.51 to 2.83 Å long, and changing most at 2.83).", "For the three strongest lines above 50 cm⁻¹, the sites with at least 15% of the kinetic energy are: O5 (39%), Ta (21%) and O4 (20%) in the A1 line at 324 cm⁻¹; Bi (42%) and O3 (27%) in the A1 line at 76 cm⁻¹; O3 (39%) and Bi (32%) in the A1 line at 77 cm⁻¹. An element's sites are numbered in the structure's order.", "With a least direct gap of only 2.71 eV in r²SCAN+rVV10, the Raman strengths are rough, and in our test a gap of 1.2 eV gave ZnO the wrong strongest line. They grow fast as a gap narrows, so any error in the gap shows in them, and a laser of 2.33 eV that is near the real gap, or above it, gives other strengths, by resonance.", "The lowest frequency is too near zero to tell whether the crystal would distort, since for such a vibration a real one under 20 cm⁻¹ can't be told from an imaginary one.", "The remaining notes are on the crystal's structure and ground state.", "The crystal's relaxation moved far from the starting structure.", "The crystal lies 120 meV per atom above another structure of this formula, a measured one (COD 1525918) in space group Cmc2_1 too but with its atoms arranged differently."]}, "run_times": {"this_property": ["r²SCAN+rVV10 finite-difference Γ-point phonons with their ground state (28 atoms, 30 k-points): 6.2 min on 16 vCPUs (AMD EPYC).", "r²SCAN DFPT permittivity and Born charges with their ground state (28 atoms, 30 k-points, further k-points of its own for the field's response): 39 s on 16 vCPUs (AMD EPYC).", "r²SCAN DFPT Raman tensors and χ⁽²⁾ with their ground state (28 atoms, 20 k-points, further k-points of its own for the field's response): 4.1 min on 16 vCPUs (AMD EPYC).", "Together these used 2.9 vCPU-hours."]}}